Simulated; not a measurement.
{"formula": "Ca4YMg5", "space_group": "P4/mmm", "property": "a calculation that gave no result", "of": {"calculation": "magnetocrystalline anisotropy", "settings": {"functional": "r2SCAN", "self-consistent": false}}, "method": {"name": "magnetocrystalline anisotropy, for the crystal as relaxed in r²SCAN", "program": "dft"}, "caution": "The crystal's structure or ground state is in some doubt; see the notes after the results.", "structure": {"cell": {"a": 3.908, "c": 20.017}, "sites": [["Ca", "2g", 0, 0, 0.194], ["Ca", "2g", 0, 0, 0.3982], ["Y", "1a", 0, 0, 0], ["Mg", "1d", 0.5, 0.5, 0.5], ["Mg", "2h", 0.5, 0.5, 0.0916], ["Mg", "2h", 0.5, 0.5, 0.2968]], "relaxed_in": "r²SCAN", "starting_structure": "a calculated one from the Alexandria database"}, "ground_state": {"method": "r²SCAN", "program": "dft", "energy_above_hull_meV_per_atom": 17, "magnetic_order": "ferromagnetic", "kind_of_order_is_decided_in_this_method": false}, "notes_on_the_results": {"notes": ["The anisotropy is not settled, since the spins' response to spin–orbit coupling could not be solved.", "The remaining notes are on the crystal's structure and ground state.", "The magnetic order is undecided, since the lowest states are too close to rank with confidence. DFT often gives a metal weak moments that the real one lacks, so this one's may not be real."]}, "run_times": {"this_calculation": ["r²SCAN single point with force-theorem magnetic anisotropy, stopped by an error (10 atoms, 162 k-points, spin-polarised): 38 s on 16 vCPUs (AMD EPYC)."]}}